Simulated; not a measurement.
{"formula": "TiFe6Ga", "space_group": "P4/mmm", "property": "orbital make-up of the electronic states", "method": {"name": "r²SCAN, with Löwdin's projections of the states", "program": "our DFT code", "known_error": "In our tests on 61 crystals, our DFT code and VASP agreed within 0.05 eV on a centre and 1 point on a share nine times in ten, but another choice of orbitals often changes a share by 10 to 60% of itself, and typically moves a centre by 0.1 eV, or by 0.3 for an early metal's d and 0.7 for a metal's p."}, "notes": ["Our DFT code projects the states on free atoms' orbitals, made orthogonal by Löwdin's method, and our own script averages over energy, so counts and shares are approximate.", "A shell's centre is the mean energy of the middle 80% of its filled states, over all its element's atoms, and its marks are the means around their 10% and 90% points. Its count includes its share of the bonds, so a formally empty shell has one too.", "Energies are from the Fermi level, and states are counted down to −12 eV, or −17 for Ti 3d, Ga 4s and Ga 4p. A shell may have gaps between its marks, so its centre is a mean and needn't be a level. Weight in a distant band can pull a mark far out, and the centre too.", "Densities of states are of both spins, and are converged to about 5%, except beside narrow peaks and in dips. Those at the Fermi level are averaged over about 0.1 eV, so beside a steep edge they take in its tail.", "The rest of the states lies in shells that aren't named, such as most elements' outer s, or in no orbital, as between the atoms. Most metals' empty p shells aren't projected on, so their neighbours' counts and shares take in part of that weight.", "The remaining notes are on the crystal's structure and ground state.", "r²SCAN puts the magnetic metals Cr, Fe and Co too low in energy beside many of their compounds, so one that has been made can seem unstable, most of all where that element is among its competing phases.", "r²SCAN can give a metal moments that are too large, or that the real one lacks, and can choose the wrong order."], "values": {"filled_shells": {"Ti 3d": {"electrons_per_atom": 3.0, "centre_eV": -2.36, "lower_mark_eV": -4.3, "upper_mark_eV": -0.7}, "Fe 3d": {"electrons_per_atom": 6.8, "centre_eV": -2.68, "lower_mark_eV": -4.5, "upper_mark_eV": -0.9}, "Ga 4s": {"electrons_per_atom": 1.3, "centre_eV": -7.7, "lower_mark_eV": -10.0, "upper_mark_eV": -2.6}, "Ga 4p": {"electrons_per_atom": 2.8, "centre_eV": -4.13, "lower_mark_eV": -7.0, "upper_mark_eV": -1.2}}, "states_at_the_fermi_level_per_eV_per_atom": 0.43, "mean_states_per_eV_per_atom_in_ranges_from_the_fermi_level": {"−1.5 to 0 eV": 0.88, "−0.3 to 0 eV": 0.42, "0 to 0.3 eV": 0.62, "0 to 1.5 eV": 0.86}, "shares_at_the_fermi_level_percent": {"Fe 3d": 70, "Ti 3d": 11, "Ga 4p": 7, "Ga 4s": 1, "the rest": 11}, "states_at_the_fermi_level_per_eV_per_atom_of_its_element": {"Ti 3d": 0.37, "Fe 3d": 0.4, "Ga 4s": 0.029, "Ga 4p": 0.26}}, "structure": {"cell": {"a": 3.546, "c": 7.868}, "sites": [["Ti", "1a", 0, 0, 0], ["Fe", "1c", 0.5, 0.5, 0], ["Fe", "1d", 0.5, 0.5, 0.5], ["Fe", "4i", 0, 0.5, 0.2586], ["Ga", "1b", 0, 0, 0.5]], "relaxed_in": "r²SCAN", "starting_structure": "a guess, made by putting other elements into another crystal's structure, and relaxing or resizing it with learned potentials"}, "ground_state": {"method": "r²SCAN", "program": "our DFT code", "energy_above_hull_meV_per_atom": 67, "magnetic_order": "ferrimagnetic"}, "notes_on_the_results": {"notes": ["Within 1.5 eV of the Fermi level the density of states, per eV and atom and averaged over about 0.1 eV, is highest (1.40) at −1.25 eV. Within 1.5 eV of the Fermi level it is lowest (0.40) at −0.10 eV."]}, "run_times": {"this_property": ["Our DFT code, r²SCAN single point with density of states (8 atoms, 500 k-points, 3,249-point k-mesh for the density of states, spin-polarised): 30 s on 16 vCPUs (Intel Xeon)."]}}